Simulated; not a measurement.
{"material": "amorphous Ti₀.₇Sc₀.₃O₁.₈₅ on GaN", "family": "amorphous insulators on GaN and silicon carbide", "design": {"channel": "GaN", "host": "Ti", "guest": "Sc", "share": 0.3, "nitrogen": 0}, "what": "one cell of amorphous Ti₀.₇Sc₀.₃O₁.₈₅", "formula": "Sc12Ti28O74", "method": "Quenched from the melt with the learned potential PET-MAD, which also gave the vibrations, and relaxed with its cell in r²SCAN (our DFT code). The gap with vibrations is from one snapshot, so its difference from the gap at rest is noisy. A gap is at Γ. It passes over one filled level for every 20 anions, and up to as many empty ones that are spread over fewer than ten atoms. Our DFT code is version 0.2.0, and VASP is version 6.6.1, in our patched build r10. PET-MAD gives forces in two ways, as the gradient of its energy and by a quicker direct prediction, which needn't agree with it. This cell was quenched with the gradient, and the glasses in the method's own check against measurements with the direct forces. The optical permittivity is from r²SCAN in VASP.", "check_against_measurements": {"summary": "Barriers for holes were compared with 18 photoemission values from three groups, mostly of simple oxides on GaN. A change of insulator within one group's values was 0.63 eV off, against 1.03 eV for predicting no change, but among the metal oxides alone it was hardly better than predicting no change. Barriers for electrons failed the same check (1.6 eV off, no better than no change), and oxynitrides, the interface's own dipole and the other properties are unchecked.", "properties": {"barrier for holes": {"bar": "missed, with an error in a change of 0.63 eV, where 0.5 was allowed and predicting no change gives 1.03", "least_change_taken_as_resolved": "0.65 eV"}}, "failed": {"barrier for electrons": "an error in a change of 1.63 eV, against a bar of 0.50 and 1.60 for predicting no change"}}, "known_limit": "Against 12 measured cases on GaN and SiC, ten of this method's conduction edges were within about 0.8 eV, as often high as low. MgO's was about 3 eV too low, and that of an oxide of Al and Ti 1.5 eV too high. So a change in the barrier for electrons between insulators was no better than predicting none.", "caveats": ["By our own rule, a cell is partly crystallised if its cations' strongest Bragg peak is over half a perfect crystal's. Glassy ones have 0.15 to 0.4 of it, and some lie between.", "The hybrid's gaps of these glasses can miss those of real films by about 2 eV either way. Silica's is 9.9 eV against a measured 8.9 (Afanas'ev and Stesmans, 2000), and MgO's barriers on GaN are 2.3 eV for holes and 0.1 for electrons, against a measured 1.2 and 2.8 (Supardan and colleagues, 2019)."], "quench_ps": 14.7, "partly_crystallised": false, "density_g_cm3": 3.494, "optical_permittivity_zz": 4.59, "gap_ev": {"r2scan": 3.459, "hse06": 4.668, "dielectric_dependent_pbe0": 5.122, "dielectric_dependent_pbe0_with_vibrations": 4.898}, "cations": {"Sc": {"anions_around": 6.417, "median_bond_angstrom": 2.123}, "Ti": {"anions_around": 5.286, "median_bond_angstrom": 1.905}}, "largest_force_left_ev_angstrom": 0.058, "structure_from_learned_potential": {"lattice_angstrom": [[11.355, 0.0, 0.0], [0.0, 11.355, 0.0], [0.0, 0.0, 11.355]], "sites_fractional": [["O", 0.4265, 0.5642, 0.8106], ["O", 0.2847, 0.394, 0.8202], ["O", 0.8886, 0.2334, 0.7612], ["Ti", 0.9242, 0.6137, 0.6876], ["Sc", 0.3416, 0.3734, 0.1915], ["O", 0.2937, 0.7178, 0.1629], ["O", 0.3758, 0.2267, 0.6919], ["Ti", 0.0266, 0.1785, 0.0653], ["Ti", 0.3703, 0.7048, 0.7348], ["O", 0.0951, 0.274, 0.7318], ["Sc", 0.9765, 0.314, 0.5808], ["O", 0.7949, 0.5593, 0.383], ["O", 0.6215, 0.2897, 0.9059], ["Sc", 0.6295, 0.6057, 0.7805], ["Ti", 0.5188, 0.7252, 0.4964], ["Sc", 0.6817, 0.719, 0.0533], ["Ti", 0.0253, 0.8179, 0.4573], ["O", 0.484, 0.4355, 0.269], ["Ti", 0.3215, 0.4901, 0.938], ["O", 0.2269, 0.4438, 0.0733], ["O", 0.7196, 0.9396, 0.213], ["O", 0.2574, 0.9906, 0.2826], ["Ti", 0.2421, 0.2246, 0.7823], ["Ti", 0.805, 0.295, 0.2439], ["O", 0.3786, 0.7998, 0.8653], ["O", 0.8733, 0.2166, 0.1063], ["O", 0.5594, 0.8567, 0.0493], ["Sc", 0.0029, 0.9258, 0.9576], ["O", 0.6784, 0.7555, 0.87], ["Ti", 0.2386, 0.7813, 0.9996], ["O", 0.5254, 0.1592, 0.3896], ["O", 0.8057, 0.3592, 0.5804], ["O", 0.9978, 0.7009, 0.3408], ["O", 0.6339, 0.5628, 0.9625], ["O", 0.616, 0.1727, 0.7096], ["Ti", 0.6089, 0.4147, 0.0107], ["Ti", 0.6426, 0.0437, 0.2992], ["O", 0.8169, 0.4313, 0.8502], ["O", 0.9174, 0.42, 0.223], ["O", 0.2417, 0.6327, 0.9495], ["O", 0.146, 0.8442, 0.884], ["O", 0.891, 0.2052, 0.3503], ["O", 0.4616, 0.0877, 0.9578], ["Ti", 0.0678, 0.4194, 0.1206], ["O", 0.0975, 0.3739, 0.4742], ["O", 0.3322, 0.296, 0.3699], ["O", 0.771, 0.9077, 0.698], ["O", 0.7943, 0.6387, 0.1642], ["O", 0.7453, 0.049, 0.435], ["O", 0.5712, 0.9832, 0.5697], ["Ti", 0.9009, 0.587, 0.2657], ["Ti", 0.1717, 0.6643, 0.2585], ["O", 0.6896, 0.405, 0.1435], ["O", 0.7261, 0.0705, 0.9236], ["Ti", 0.5931, 0.1317, 0.8626], ["O", 0.1838, 0.7919, 0.3692], ["O", 0.5682, 0.9605, 0.8172], ["O", 0.0584, 0.5827, 0.1682], ["O", 0.3351, 0.9248, 0.0472], ["Sc", 0.447, 0.8119, 0.2036], ["Ti", 0.7281, 0.9045, 0.8461], ["O", 0.7688, 0.609, 0.654], ["Sc", 0.7917, 0.0459, 0.0916], ["O", 0.4188, 0.7957, 0.3801], ["O", 0.6842, 0.3603, 0.3637], ["O", 0.2358, 0.5262, 0.3182], ["O", 0.3493, 0.0382, 0.482], ["O", 0.6881, 0.163, 0.2057], ["O", 0.6061, 0.4487, 0.6989], ["O", 0.9919, 0.9428, 0.7617], ["O", 0.4445, 0.4209, 0.0319], ["O", 0.2582, 0.2023, 0.9442], ["Ti", 0.7121, 0.9221, 0.5465], ["Ti", 0.9153, 0.0649, 0.4355], ["Ti", 0.3742, 0.0927, 0.3235], ["Ti", 0.3185, 0.104, 0.0485], ["O", 0.8331, 0.8854, 0.9801], ["O", 0.9777, 0.1263, 0.5713], ["Sc", 0.4902, 0.1372, 0.576], ["Ti", 0.469, 0.9156, 0.9388], ["O", 0.9917, 0.4667, 0.7006], ["Sc", 0.7037, 0.4884, 0.5267], ["O", 0.318, 0.4783, 0.5684], ["Sc", 0.425, 0.4092, 0.6846], ["O", 0.1838, 0.076, 0.7457], ["O", 0.1628, 0.0722, 0.0988], ["O", 0.5276, 0.6909, 0.6606], ["Sc", 0.6375, 0.5442, 0.2715], ["Ti", 0.0257, 0.099, 0.7428], ["O", 0.0118, 0.1076, 0.9161], ["Ti", 0.1114, 0.9597, 0.2083], ["O", 0.1057, 0.279, 0.1798], ["O", 0.369, 0.1906, 0.174], ["O", 0.0058, 0.7085, 0.5846], ["O", 0.2126, 0.6976, 0.7158], ["O", 0.1434, 0.8812, 0.5662], ["O", 0.8923, 0.9021, 0.497], ["O", 0.0217, 0.3479, 0.9825], ["Ti", 0.2912, 0.8792, 0.4736], ["O", 0.1056, 0.8319, 0.1083], ["O", 0.5638, 0.6805, 0.1885], ["O", 0.5618, 0.5795, 0.4426], ["Ti", 0.9555, 0.3646, 0.8304], ["Ti", 0.2431, 0.4177, 0.4442], ["Sc", 0.7237, 0.3182, 0.7358], ["O", 0.9729, 0.7085, 0.8028], ["O", 0.9669, 0.0199, 0.1245], ["O", 0.0275, 0.9761, 0.3489], ["Ti", 0.5259, 0.3238, 0.3839], ["O", 0.4857, 0.9894, 0.2594], ["O", 0.5152, 0.3305, 0.5387], ["O", 0.66, 0.7923, 0.469], ["O", 0.367, 0.8005, 0.5875], ["Ti", 0.0886, 0.8012, 0.7215]]}, "structure_after_r2scan": {"lattice_angstrom": [[11.507, 0.171, 0.063], [0.171, 11.179, -0.09], [0.063, -0.09, 11.322]], "sites_fractional": [["O", 0.4293, 0.5574, 0.8086], ["O", 0.2879, 0.3905, 0.8194], ["O", 0.8886, 0.2347, 0.7576], ["Ti", 0.9284, 0.6214, 0.6925], ["Sc", 0.3422, 0.3795, 0.1961], ["O", 0.2995, 0.7118, 0.1636], ["O", 0.3812, 0.2141, 0.7012], ["Ti", 0.0231, 0.1767, 0.064], ["Ti", 0.3758, 0.6996, 0.7358], ["O", 0.0946, 0.2729, 0.7333], ["Sc", 0.9801, 0.3161, 0.5837], ["O", 0.7879, 0.5668, 0.3732], ["O", 0.6076, 0.2977, 0.8972], ["Sc", 0.6351, 0.6044, 0.7826], ["Ti", 0.5252, 0.7375, 0.5031], ["Sc", 0.6839, 0.7212, 0.0549], ["Ti", 0.03, 0.8181, 0.4571], ["O", 0.4826, 0.4326, 0.2804], ["Ti", 0.3201, 0.4859, 0.9409], ["O", 0.2262, 0.4351, 0.0712], ["O", 0.717, 0.9336, 0.2056], ["O", 0.2519, 0.0034, 0.2773], ["Ti", 0.241, 0.2208, 0.7834], ["Ti", 0.8053, 0.298, 0.2406], ["O", 0.3812, 0.7949, 0.8689], ["O", 0.866, 0.2194, 0.103], ["O", 0.5589, 0.8581, 0.047], ["Sc", 0.0056, 0.9273, 0.9559], ["O", 0.6913, 0.7548, 0.8711], ["Ti", 0.242, 0.7826, 0.9996], ["O", 0.5228, 0.1543, 0.3902], ["O", 0.8109, 0.363, 0.5779], ["O", 0.0008, 0.7003, 0.3431], ["O", 0.6276, 0.5664, 0.9644], ["O", 0.6199, 0.1664, 0.7047], ["Ti", 0.6044, 0.4184, 0.0129], ["Ti", 0.6391, 0.0397, 0.2965], ["O", 0.8051, 0.4319, 0.8498], ["O", 0.9163, 0.423, 0.2215], ["O", 0.2421, 0.6307, 0.9486], ["O", 0.1523, 0.8482, 0.8854], ["O", 0.8866, 0.2031, 0.3469], ["O", 0.4499, 0.0886, 0.9523], ["Ti", 0.0675, 0.4186, 0.1211], ["O", 0.0991, 0.3779, 0.4776], ["O", 0.3275, 0.286, 0.3715], ["O", 0.772, 0.9145, 0.6976], ["O", 0.8114, 0.6521, 0.1512], ["O", 0.7425, 0.0451, 0.4323], ["O", 0.5677, 0.9661, 0.5618], ["Ti", 0.9003, 0.5935, 0.2619], ["Ti", 0.1757, 0.6635, 0.2543], ["O", 0.6861, 0.4081, 0.1462], ["O", 0.7103, 0.0768, 0.929], ["Ti", 0.582, 0.1349, 0.8581], ["O", 0.1886, 0.7913, 0.3673], ["O", 0.5666, 0.9587, 0.8152], ["O", 0.0614, 0.5828, 0.1667], ["O", 0.3378, 0.9217, 0.0519], ["Sc", 0.4467, 0.8151, 0.2014], ["Ti", 0.7282, 0.908, 0.8463], ["O", 0.7747, 0.6147, 0.6593], ["Sc", 0.789, 0.0474, 0.0908], ["O", 0.4249, 0.8019, 0.3815], ["O", 0.6839, 0.3635, 0.3711], ["O", 0.2384, 0.5183, 0.3135], ["O", 0.3472, 0.0379, 0.4804], ["O", 0.6858, 0.1631, 0.2106], ["O", 0.6105, 0.452, 0.6866], ["O", 0.9955, 0.9424, 0.7608], ["O", 0.4436, 0.4287, 0.0409], ["O", 0.2461, 0.2023, 0.9453], ["Ti", 0.7165, 0.9173, 0.5444], ["Ti", 0.9119, 0.0651, 0.4353], ["Ti", 0.3679, 0.1009, 0.3237], ["Ti", 0.311, 0.1029, 0.0485], ["O", 0.8367, 0.8983, 0.9744], ["O", 0.9794, 0.1274, 0.5683], ["Sc", 0.4892, 0.1282, 0.5759], ["Ti", 0.4686, 0.9149, 0.9365], ["O", 0.988, 0.4681, 0.7086], ["Sc", 0.7129, 0.5002, 0.5277], ["O", 0.3187, 0.4717, 0.5706], ["Sc", 0.4276, 0.4037, 0.687], ["O", 0.1848, 0.0711, 0.7443], ["O", 0.1552, 0.0607, 0.0837], ["O", 0.5333, 0.6993, 0.6685], ["Sc", 0.6283, 0.5436, 0.2793], ["Ti", 0.0279, 0.0992, 0.7396], ["O", 0.0057, 0.1095, 0.9133], ["Ti", 0.1093, 0.9601, 0.2075], ["O", 0.0988, 0.2722, 0.1786], ["O", 0.362, 0.1949, 0.1694], ["O", 0.0123, 0.7072, 0.5869], ["O", 0.2195, 0.6959, 0.715], ["O", 0.1455, 0.879, 0.567], ["O", 0.8947, 0.902, 0.4983], ["O", 0.0147, 0.3512, 0.9844], ["Ti", 0.2941, 0.878, 0.4745], ["O", 0.1104, 0.8256, 0.1127], ["O", 0.5686, 0.6823, 0.19], ["O", 0.5598, 0.5844, 0.4512], ["Ti", 0.9454, 0.3668, 0.834], ["Ti", 0.2433, 0.415, 0.4462], ["Sc", 0.7225, 0.3146, 0.7281], ["O", 0.9808, 0.712, 0.8089], ["O", 0.9649, 0.0214, 0.1282], ["O", 0.0275, 0.974, 0.3513], ["Ti", 0.5328, 0.32, 0.3897], ["O", 0.4823, 0.9929, 0.2544], ["O", 0.5098, 0.3173, 0.5438], ["O", 0.6746, 0.7805, 0.472], ["O", 0.3685, 0.7994, 0.5889], ["Ti", 0.0958, 0.8003, 0.7197]]}, "run_times": ["r²SCAN and HSE06 on the channel's crystal in our DFT code (4 atoms): 11 s on 16 vCPUs (Intel Xeon).", "melt and quench of the insulator on the channel with PET-MAD, 10 runs (291 atoms): 641 to 2,564 s each on 16 vCPUs (AMD EPYC, Intel Xeon).", "r²SCAN relaxation of the stack in our DFT code, 10 runs (381 atoms): 397 to 714 s each on 16 vCPUs (AMD EPYC, Intel Xeon).", "melt, quench and vibrations of the glass with PET-MAD, on its energy's gradient, 6 runs (114 atoms): 3,923 to 4,163 s each on 4 vCPUs (AMD EPYC).", "r²SCAN relaxation of the glass in our DFT code, 6 runs (114 atoms): 209 to 2,158 s each on 16 vCPUs (AMD EPYC, Intel Xeon).", "levels of the glass in our DFT code, once with HSE06 and twice with dielectric-dependent PBE0, 6 runs (114 atoms): 312 to 737 s each on 16 vCPUs (AMD EPYC, Intel Xeon)."]}